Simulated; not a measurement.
{"formula": "ScAlN2", "space_group": "Pmc2_1", "property": "point defect", "of": {"defect": "N vacancy", "site": ["N", "2a", 0, 0.1831, 0.5643]}, "method": {"name": "DD-RSH-CAM supercell at one k-point, with the atoms held where r²SCAN left them after a search in PBEsol, and corrected for its size", "program": "VASP 6.6.1, with our DFT code for the band gap and the permittivities, and pydefect 0.10.1 for the correction", "known_error": "Seven anion vacancies' levels were 0.2 eV from measured ones on average."}, "notes": ["The remaining notes are on the crystal's structure and ground state.", "The gap in r²SCAN is typically 20 to 30% too narrow, by our tests."], "caution": "Some of these results are doubtful; see the notes after them.", "structure": {"cell": {"a": 3.323, "b": 5.904, "c": 4.952}, "sites": [["Sc", "2a", 0, 0.1755, 0], ["Al", "2b", 0.5, 0.3403, 0.4814], ["N", "2a", 0, 0.1831, 0.5643], ["N", "2b", 0.5, 0.3594, 0.1015]], "relaxed_in": "r²SCAN", "starting_structure": "an ordered model of a disordered alloy, made by putting other elements into a structure from the Materials Project or the Crystallography Open Database and relaxing it with the learned potential PET-OMat"}, "values": {"host_band_gap_eV": 4.7, "stable_charges": [3, 2, 1, 0, -1, -2], "transition_levels": [{"charges": "+3/+2", "above_valence_band_eV": 1.09, "below_conduction_band_eV": 3.61}, {"charges": "+2/+1", "above_valence_band_eV": 1.67, "below_conduction_band_eV": 3.02}, {"charges": "+1/0", "above_valence_band_eV": 3.25, "below_conduction_band_eV": 1.45}, {"charges": "0/-1", "above_valence_band_eV": 3.58, "below_conduction_band_eV": 1.11}, {"charges": "-1/-2", "above_valence_band_eV": 4.69, "below_conduction_band_eV": 0.01}]}, "ground_state": {"method": "r²SCAN", "program": "our DFT code", "energy_above_hull_meV_per_atom": 197, "magnetic_order": "none"}, "notes_on_the_results": {"notes": ["Charges from +3 to −3 were calculated, in a supercell of 64 atoms whose images lie 9.9 Å apart. There, at one mean-value k-point, away from Γ, VASP relaxed 16 defect structures with PBEsol, and then, with r²SCAN, the best at each charge that the defect held. A relaxation stops, often at its first step in the second functional, once it is predicted to gain under 4 meV more in the first or 8 meV in the second, and that gain is counted. One that runs out of steps may have up to 50 meV left. The size correction (after Kumagai and Oba) uses a static permittivity of 9.8 to 15.4 by axis. Of two sites it is on the one that is lowest at a charge of +3, by 0.38 eV in PBEsol. Its other charges were started only there, and on another site its levels may differ.", "VASP then ran DD-RSH-CAM on seven of the defect's structures and on the perfect cell, with the atoms held. Those are the states that were stable in r²SCAN or might become so, and the hybrid hasn't tested any other charge. The valence-band top is the perfect cell's highest level, moved by r²SCAN's step from its k-point to the true top, and the gap of 4.7 eV is DD-RSH-CAM's by our DFT code. DD-RSH-CAM's share of exact exchange falls from 100% at short range to 19% at long range, which is the inverse of the crystal's electronic permittivity, and is half way between at 0.3 Å.", "As the Fermi level rises through the gap, the defect's charge goes from +3 to +2, then +1, then 0, then −1, then −2. (+3/+2) lies 1.09 eV above the valence-band top and 3.61 eV below the conduction-band bottom. (+2/+1) lies 1.67 eV above the valence-band top and 3.02 eV below the conduction-band bottom. (+1/0) lies 3.25 eV above the valence-band top and 1.45 eV below the conduction-band bottom. (0/−1) lies 3.58 eV above the valence-band top and 1.11 eV below the conduction-band bottom. (−1/−2) lies 4.69 eV above the valence-band top and 0.01 eV below the conduction-band bottom.", "Counting from the valence-band top, the study from r²SCAN's energies, in HSE06's gap of 4.2 eV, has (+3/+2) at 0.72 eV; (+2/+1) at 1.33 eV; (+1/0) at 2.80 eV; (0/−1) at 3.19 eV; (−1/−2) at 4.10 eV. That puts (+3/+2) 3.51 eV, (+2/+1) 2.90 eV, (+1/0) 1.42 eV, (0/−1) 1.03 eV and (−1/−2) 0.13 eV below HSE06's conduction-band bottom.", "At a charge of +3, its 2 nearest Al (at first 1.95 Å away) move about 0.5 Å outwards, and its 2 nearest Sc (at first 2.15 Å away) move by 0.1 to 0.4 Å outwards. At a charge of +2, with one unpaired electron and 36% of the atoms' spin on two Sc, its 2 nearest Al (at first 1.95 Å away) move about 0.3 Å outwards, and its 2 nearest Sc (at first 2.15 Å away) move by up to 0.3 Å outwards. At a charge of +1, its 2 nearest Al (at first 1.95 Å away) move about 0.1 Å outwards, and its 2 nearest Sc (at first 2.15 Å away) move by up to 0.2 Å outwards. At a charge of 0, with one unpaired electron and 60% of the atoms' spin on two Sc and two N, its 2 nearest Al (at first 1.95 Å away) move about 0.05 Å outwards, and its 2 nearest Sc (at first 2.15 Å away) move by under 0.05 Å on average. At a charge of −1, its 2 nearest Al (at first 1.95 Å away) move about 0.05 Å outwards, and its 2 nearest Sc (at first 2.15 Å away) move about 0.1 Å inwards.", "That near the conduction-band bottom, and at so high a charge, (−1/−2) may not lie in the gap at all, given the error of the correction for the cell's size.", "The remaining notes are on the crystal's structure and ground state.", "Another structure of this formula, one from the Materials Project in space group Pna2_1, lies 20 meV per atom below the crystal."]}, "run_times": {"this_property": ["Our DFT code, r²SCAN DFPT permittivity and Born charges with their ground state (8 atoms, 90 k-points, further k-points of its own for the field's response): 16 s on 4 vCPUs (AMD EPYC).", "Our DFT code, RPA@r²SCAN dielectric matrix at one q-point with its ground state (8 atoms, 4 k-points, 872 empty bands, 150 eV screening cutoff): 13 s on 4 vCPUs (AMD EPYC).", "Our DFT code, DD-RSH-CAM single point (8 atoms, 64 k-points): 20 s on 16 vCPUs (Intel Xeon).", "Our DFT code, DD-RSH-CAM's screened stand-in single point with band energies (8 atoms, 64 k-points, bands at 2 k-points): 21 s on 16 vCPUs (Intel Xeon).", "Our DFT code, r²SCAN single point (8 atoms, 90 k-points): 6 s on 4 vCPUs (Intel Xeon).", "Our DFT code, HSE06 single point with band energies (8 atoms, 64 k-points, bands at 2 k-points): 16 s on 16 vCPUs (AMD EPYC).", "Our DFT code, r²SCAN single point with band energies (8 atoms, 250 k-points, bands at 4 k-points): 10 s on 4 vCPUs (Intel Xeon).", "Our DFT code, r²SCAN DFPT Γ-point phonons, permittivity and Born charges with their ground state (8 atoms, 90 k-points, further k-points of its own for the field's response): 10 s on 16 vCPUs (AMD EPYC).", "pydefect, finite-size charge corrections, 25 runs: 2 to 3 s each on 4 vCPUs, summing to 64 s.", "Its runs, timed or not, include those on the perfect crystal, and the semilocal search for the defect's structures."]}}